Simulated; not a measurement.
{"formula": "C9H5N3", "space_group": "P2_1/c", "property": "point defect", "of": {"defect": "H vacancy", "site": ["H", "4e", 0.1634, 0.6002, 0.5685]}, "method": {"name": "r²SCAN+rVV10 supercell at one k-point, searched from several starting structures in PBEsol, corrected for its size, and set against HSE06's band edges", "program": "VASP 6.6.1, with our DFT code for the band edges and the permittivity, and pydefect 0.10.1 for the correction"}, "notes": ["The remaining notes are on the crystal's structure and ground state.", "In a crystal of molecules, the gap in r²SCAN+rVV10 was typically 35 to 45% narrower than by G₀W₀ in our tests."], "caution": "Some of these results are doubtful; see the notes after them.", "values": {"host_band_gap_eV": 3.13, "stable_charges": [1, 0], "transition_levels": [{"charges": "+1/0", "above_valence_band_eV": 1.42, "below_conduction_band_eV": 1.71}], "formation_energy_with_fermi_level_at_valence_band_top_eV": {"+1": 0.24, "0": 1.66, "-1": 5.33}, "formation_energy_with_fermi_level_in_mid_gap_eV": 1.66, "growth_for_these_energies": {"chemical_potentials_from_elements_at_0_K_eV": {"H": -0.44}, "in_equilibrium_with": ["the phases into which the crystal would decompose, in its place", "elemental C", "solid NH₃ from the Materials Project", "solid C₃H₆N₆"]}, "unpaired_electrons": {"+1": 0, "0": 1}, "capture_of_a_carrier": {"charge_before": 1, "captures": "electron", "zero_phonon_line_eV": 1.71, "relaxation_energy_eV": 0.25, "mean_phonon_energy_meV": 139, "huang_rhys_factor": null, "classical_barrier_to_nonradiative_capture_eV": 2.15, "emission_peak_if_radiative_eV": 1.46, "emission_width_at_300_K_eV": 0.44}}, "structure": {"cell": {"a": 3.74, "b": 18.731, "c": 10.029, "beta": 92.03}, "sites": [["C", "4e", 0.0531, 0.1709, 0.4206], ["C", "4e", 0.1231, 0.1057, 0.4776], ["C", "4e", 0.1654, 0.2346, 0.4849], ["C", "4e", 0.3147, 0.1023, 0.6015], ["C", "4e", 0.3136, 0.6026, 0.6631], ["C", "4e", 0.3532, 0.233, 0.6048], ["C", "4e", 0.3509, 0.028, 0.1642], ["C", "4e", 0.4341, 0.167, 0.6653], ["C", "4e", 0.4354, 0.5389, 0.7265], ["H", "4e", 0.0303, 0.0564, 0.4315], ["H", "4e", 0.0947, 0.6743, 0.1741], ["H", "4e", 0.0989, 0.215, 0.9379], ["H", "4e", 0.1634, 0.6002, 0.5685], ["H", "4e", 0.4412, 0.2183, 0.1543], ["N", "4e", 0.2703, 0.0805, 0.1102], ["N", "4e", 0.3769, 0.6653, 0.7168], ["N", "4e", 0.3819, 0.0381, 0.6582]], "relaxed_in": "r²SCAN+rVV10", "starting_structure": "a measured one from the Crystallography Open Database"}, "ground_state": {"method": "r²SCAN+rVV10", "program": "our DFT code", "energy_above_hull_meV_per_atom": 285, "magnetic_order": "none"}, "notes_on_the_results": {"notes": ["Charges from +3 to −1 were calculated, in a supercell of 204 atoms whose images lie 10.8 Å apart. There, at one mean-value k-point, away from Γ, VASP relaxed eleven defect structures with PBEsol, and then, with r²SCAN+rVV10, the best at each charge that the defect held. A relaxation stops, often at its first step in the second functional, once it is predicted to gain under 4 meV more in the first or 8 meV in the second, and that gain is counted. One that runs out of steps may have up to 50 meV left. The size correction (after Kumagai and Oba) uses a static permittivity of 2.7 to 4.3 by axis. Of two sites it is on the one that is lowest at a charge of +1, by 2.19 eV in PBEsol. Its other charges were started only there, and on another site its levels may differ. Of the five sites that H has, only three were calculated.", "Aligned by the mean electrostatic potential, HSE06's valence-band top lies 0.29 eV below r²SCAN+rVV10's, and its conduction-band bottom 0.39 eV above r²SCAN+rVV10's, whose gap is 2.45 eV with the supercell's settings. Unless it is said below, a deep level stays put while those edges move, so its depth changes by that edge's shift.", "At a charge of +1, one N atom nearby moves 1.5 Å towards the site, and then has 2 C at 1.17 to 1.39 Å, while one other N atom moves 0.9 Å. At a charge of 0, with one unpaired electron and 40% of the atoms' spin on one N and two C, one N atom nearby moves 1.4 Å towards the site, and then has 2 C at 1.21 to 1.37 Å, while one other N atom moves 0.8 Å.", "By these energies the crystal can't form from H₂ and N₂ at 1000 K and 1 bar (−0.71 eV for H and −1.03 eV for N), so, of the growths that its competing phases allow, the one that needs the least of those gases is taken, whether or not it is the best. These energies put the crystal 285 meV per atom above its competing phases of other formulas, so it is taken as level with them, which narrows the chemical potentials' range or fixes them.", "At a charge of +1 the defect can capture an electron from the conduction-band bottom, which frees 1.71 eV. The atoms then move, by 2.6 amu^½ Å in mass-weighted distance, and give 0.25 eV to phonons, so the emission peaks at 1.46 eV. Of that relaxation, 0.06 eV is the correction for the cell's size, mostly for the ions' polarisation beyond it. The motion and its forces are only those within the cell. By the forces that set off that motion, the phonons' mean energy is 139 meV, and so the Huang–Rhys factor is 1.8. That makes the band 0.44 eV wide at half its height in the cold, and 0.44 eV at 300 K. The two states' parabolas cross 2.1 eV up, which is the classical barrier to capture without light. Any error in HSE06's gap passes into these energies. Stiff modes rule the phonons' mean energy, and far softer ones the atoms' motion, so that Huang–Rhys factor can't be trusted. In our tests in GaN, this method's emission peaks were 0.15 to 0.9 eV too low.", "It didn't settle on every site, so a lower one may have been missed.", "No growth is in equilibrium with so unstable a crystal. Its own atoms' chemical potentials are on average 0.28 eV higher than those that are used, and one element's may be many times that, which would shift the formation energies, but not the levels.", "At a charge of −1, where it isn't stable, the last carriers may be the band's own, which only so small a cell holds near the defect. Only the nearest neighbours are listed, so longer bonds may be left out. HSE06 often makes so wide a gap too narrow, by a few tenths of an eV or, in the widest, by over 2 eV, so levels may lie further from one edge or both than is given, and one just inside the true gap may be missed. The edges' error also passes into the formation energies of charged states, and of those with a shallow or localised carrier."], "on_the_method": {"known_error": "This sort of defect wasn't checked systematically, but donors' levels deeper than 0.1 eV were 0.4 eV from measured ones on average, and anion vacancies' 0.6 eV; formation energies were 0.5 eV off for Schottky and Frenkel pairs, nearly all in halides, and a like calculation of neutral oxygen vacancies was 0.8 eV off."}}, "run_times": {"this_property": ["Our DFT code, r²SCAN single point, 2 runs (68 atoms): 14 s (16 k-points) and 38 s (54 k-points) on 16 vCPUs (Intel Xeon).", "Our DFT code, r²SCAN single point with band energies, 3 runs (68 atoms): from 13 s (28 k-points, bands at 4 k-points) to 19 s (16 k-points, bands at 12 k-points) on 16 vCPUs, summing to 49 s.", "Our DFT code, HSE06 single point with band energies (68 atoms, 12 k-points, bands at 2 k-points): 5.1 min on 32 vCPUs (Intel Xeon).", "Our DFT code, r²SCAN DFPT Γ-point phonons, permittivity and Born charges with their ground state (68 atoms, 20 k-points, further k-points of its own for the field's response): 2.5 min on 16 vCPUs (AMD EPYC).", "pydefect, finite-size charge corrections, 10 runs: 2 to 5 s each on 4 vCPUs (AMD EPYC), summing to 34 s.", "Its runs, timed or not, include those on the perfect crystal, and any on an element, but not those behind its hull of competing phases."]}}